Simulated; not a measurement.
{"material": "YAu on AlP(001)", "family": "metallic compounds on III–V and II–VI semiconductors", "design": {"semiconductor": "AlP", "face": "(001)", "contact": "YAu"}, "name": "YAu on AlP(001)", "semiconductor": "AlP", "semiconductor_face": "(001)", "contact": "YAu", "contact_structure": "relaxed from COD 1510318", "contact_space_group": "Pm-3m", "spin": "none, so any magnetic order is left out", "terminating_element": null, "segregated_element": null, "method": "Periodic cells of alternating semiconductor and contact, each with two interfaces and its own orientation of the contact, which takes the strain. The learned potential PET-MAD chose each cell's endings and arrangement. Our DFT code then relaxed all but the semiconductor's middle in r²SCAN (PAW, 480 eV). A barrier joins r²SCAN's Fermi level to the bulk's HSE06 band edges through the electrostatic potential in that middle, with spin–orbit coupling in the valence edge. It and the interface energy are means of the cell's two interfaces. The interface energy is against the bulk semiconductor and the strained contact, whose strain energy is the learned potential's, at the chemical potentials given, which are in the middle of any range that is left free, and against the pure element for any added atoms. That with no reservoir has each cell at the potentials that favour it least, of those that the two crystals allow. A relaxation has settled once its forces are under 0.12 eV/Å and the next step promises under 0.03 eV, or once they are under 0.35 eV/Å and two steps have gained under 0.03 eV.", "check_against_measurements": {"summary": "This method failed its comparison with measurements on such contacts. Against 47 published barriers of cleanly laid contacts on III–V crystals, nearly all pure metals and two on an antimony-covered face, it was 0.30 eV off (root mean square), and 0.19 eV too low on average. The difference between two contacts on one crystal was 0.22 eV off, which is worse than the 0.17 eV of predicting none, though the difference between two semiconductors under one metal did beat that. These compounds, the ordered alloys and interface energies are unchecked. So these values are this method's, and aren't known to be a real contact's.", "properties": {}}, "notes": ["every interface is clean and at 0 K; the search lets the outer 3 to 4 Å of each crystal mix, which for a reactive metal can take up most or all of the contact, as that may be only 11 Å thick", "the search is short and can miss the lowest arrangement, and the barriers have no image lowering or band bending", "the k-mesh is shifted to leave out the zone's centre, so states at a band's very edge aren't sampled; a negative barrier means that the Fermi level lies in the band, and its size is rough", "VASP supplied the band edges' small steps from the k-mesh to the true extrema, and the spin–orbit shift"], "caution": "Some of these results are doubtful; see the notes after them.", "electron_barrier_eV": 0.21, "hole_barrier_eV": 2.05, "hse06_band_gap_eV": 2.26, "interface_energy_J_per_m2": -0.08, "interface_energy_with_no_reservoir_J_per_m2": 0.7, "values_are": "means over the cells", "cells_without_a_result": 0, "barrier_standard_error_eV": 0.19, "barrier_standard_error_is": "from these cells' scatter", "chemical_potentials_against_the_elements_eV": {"Al": -0.75, "P": -0.75, "Y": -0.94, "Au": -0.94}, "cells": [{"contact_face": "(100)", "contact_strains_percent": [-3.5, -3.5], "area_angstrom2": 59.9, "formula": "Al32Au15P37Y19", "electron_barrier_eV": 0.02, "hole_barrier_eV": 2.24, "interface_energy_J_per_m2": -0.29, "rough_electron_barriers_at_the_semiconductors_upper_and_lower_faces_from_the_field_in_its_middle_eV": [-0.05, 0.09], "depth_of_the_deepest_atom_whose_bonding_differs_from_the_bulks_angstrom": 4.1, "k_mesh": [4, 4, 1], "largest_force_eV_per_angstrom": 0.113, "relaxation_settled": true, "thickest_mixed_layer_angstrom": 2.7, "contact_atoms": 34, "contact_atoms_over_3.6_angstrom_from_the_semiconductors": 16, "structure_from_the_learned_potential": {"lattice_angstrom": [[7.738, 0.0, 0.0], [0.0, 7.738, 0.0], [3.713, 3.255, 36.733]], "species": ["Au", "Au", "Au", "Au", "Au", "Y", "Y", "Y", "Y", "P", "P", "P", "P", "Y", "Al", "Al", "Al", "Al", "P", "P", "P", "P", "Al", "Al", "Al", "Al", "P", "P", "P", "P", "Al", "Al", "Al", "Al", "P", "P", "P", "P", "Al", "Al", "Al", "Al", "P", "P", "P", "P", "Al", "Al", "Al", "Al", "P", "P", "P", "P", "Al", "Al", "Al", "Al", "P", "P", "P", "P", "Al", "Al", "Al", "Al", "P", "P", "P", "P", "Al", "Al", "Al", "Al", "P", "P", "P", "P", "Y", "Y", "Y", "Y", "Au", "Au", "Au", "P", "Au", "Au", "Y", "Y", "Y", "Y", "Y", "Au", "Au", "Au", "Au", "Au", "Y", "Y", "Y", "Y", "Y"], "cartesian_positions_angstrom": [[5.813, 2.92, -14.42], [7.707, 7.828, -14.315], [2.828, 1.432, -14.317], [4.218, 5.942, -14.308], [1.614, 4.531, -14.225], [1.938, 6.904, -12.334], [3.819, 3.419, -12.26], [5.909, 7.046, -12.224], [0.012, 3.104, -12.193], [2.003, 1.69, -11.014], [5.69, 1.805, -10.961], [-0.002, 5.59, -10.543], [3.885, 5.757, -10.437], [3.86, 0.571, -9.466], [1.853, 5.703, -9.021], [5.897, 5.707, -9.009], [1.227, 1.985, -8.782], [6.501, 2.003, -8.749], [1.918, 7.685, -7.567], [5.809, 7.692, -7.558], [1.953, 3.874, -7.539], [5.795, 3.89, -7.512], [3.866, 3.874, -6.148], [3.863, -0.017, -6.117], [0.011, 3.893, -6.155], [-0.001, -0.01, -6.131], [3.869, 5.804, -4.788], [3.869, 1.935, -4.788], [0.0, 5.804, -4.788], [0.0, 1.935, -4.788], [5.804, 1.935, -3.42], [5.804, 5.804, -3.42], [1.935, 1.935, -3.42], [1.935, 5.804, -3.42], [5.804, 3.869, -2.052], [5.804, 0.0, -2.052], [1.935, 3.869, -2.052], [1.935, 0.0, -2.052], [0.0, 0.0, -0.684], [0.0, 3.869, -0.684], [3.869, 0.0, -0.684], [3.869, 3.869, -0.684], [0.0, 1.935, 0.684], [0.0, 5.804, 0.684], [3.869, 1.935, 0.684], [3.869, 5.804, 0.684], [1.935, 5.804, 2.052], [1.935, 1.935, 2.052], [5.804, 5.804, 2.052], [5.804, 1.935, 2.052], [1.935, 0.0, 3.42], [1.935, 3.869, 3.42], [5.804, 0.0, 3.42], [5.804, 3.869, 3.42], [3.869, 3.869, 4.788], [3.869, 0.0, 4.788], [7.738, 3.869, 4.788], [7.738, 0.0, 4.788], [3.891, 5.803, 6.18], [3.887, 1.935, 6.18], [7.719, 5.802, 6.18], [7.715, 1.935, 6.167], [1.923, 1.936, 7.468], [1.936, 5.8, 7.476], [5.81, 1.936, 7.56], [5.805, 5.8, 7.571], [1.932, 7.742, 8.84], [1.923, 3.863, 8.849], [5.816, 0.006, 8.978], [5.801, 3.861, 8.989], [3.804, 0.038, 10.24], [3.786, 3.826, 10.259], [0.083, 7.725, 10.265], [0.068, 3.905, 10.272], [3.767, 5.805, 11.666], [0.076, 1.937, 11.798], [3.806, 1.912, 11.799], [0.018, 5.824, 11.821], [5.835, 7.731, 12.716], [5.783, 3.734, 12.738], [1.783, 4.036, 13.231], [1.963, 0.099, 13.222], [4.228, 5.666, 14.196], [-0.022, 1.848, 14.727], [3.616, 2.874, 15.228], [1.883, 6.078, 15.332], [6.638, 4.538, 15.399], [5.064, 0.304, 15.438], [7.4, 7.069, 16.737], [4.253, 5.418, 17.032], [1.262, 3.836, 16.915], [5.895, 2.379, 17.139], [2.627, 0.719, 16.945], [1.952, 6.237, 18.97], [6.74, 4.798, 18.678], [3.418, 3.017, 18.913], [0.546, 1.571, 18.892], [4.905, 0.046, 18.782], [7.335, 7.003, 20.529], [4.292, 5.529, 20.692], [1.153, 3.842, 20.77], [5.819, 2.393, 20.621], [2.78, 0.827, 21.018]]}, "structure_relaxed_in_r2scan": {"lattice_angstrom": [[7.738, 0.0, 0.0], [0.0, 7.738, 0.0], [3.707, 3.254, 36.783]], "species": ["Au", "Au", "Au", "Au", "Au", "Y", "Y", "Y", "Y", "P", "P", "P", "P", "Y", "Al", "Al", "Al", "Al", "P", "P", "P", "P", "Al", "Al", "Al", "Al", "P", "P", "P", "P", "Al", "Al", "Al", "Al", "P", "P", "P", "P", "Al", "Al", "Al", "Al", "P", "P", "P", "P", "Al", "Al", "Al", "Al", "P", "P", "P", "P", "Al", "Al", "Al", "Al", "P", "P", "P", "P", "Al", "Al", "Al", "Al", "P", "P", "P", "P", "Al", "Al", "Al", "Al", "P", "P", "P", "P", "Y", "Y", "Y", "Y", "Au", "Au", "Au", "P", "Au", "Au", "Y", "Y", "Y", "Y", "Y", "Au", "Au", "Au", "Au", "Au", "Y", "Y", "Y", "Y", "Y"], "cartesian_positions_angstrom": [[5.836, 2.937, -14.444], [7.717, 7.82, -14.352], [2.802, 1.432, -14.319], [4.253, 5.94, -14.318], [1.644, 4.532, -14.2], [1.944, 6.899, -12.366], [3.832, 3.438, -12.263], [5.928, 7.09, -12.237], [0.01, 3.147, -12.218], [1.984, 1.691, -11.011], [5.707, 1.83, -10.931], [-0.015, 5.586, -10.529], [3.878, 5.739, -10.465], [3.858, 0.574, -9.492], [1.86, 5.706, -9.06], [5.874, 5.715, -9.042], [1.238, 1.958, -8.78], [6.484, 1.978, -8.735], [1.912, 7.662, -7.55], [5.802, 7.67, -7.536], [1.952, 3.875, -7.554], [5.791, 3.897, -7.526], [3.865, 3.874, -6.179], [3.858, -0.016, -6.141], [0.008, 3.895, -6.183], [-0.008, -0.012, -6.155], [3.869, 5.804, -4.788], [3.869, 1.935, -4.788], [0.0, 5.804, -4.788], [0.0, 1.935, -4.788], [5.804, 1.935, -3.42], [5.804, 5.804, -3.42], [1.935, 1.935, -3.42], [1.935, 5.804, -3.42], [5.804, 3.869, -2.052], [5.804, 0.0, -2.052], [1.935, 3.869, -2.052], [1.935, 0.0, -2.052], [0.0, 0.0, -0.684], [0.0, 3.869, -0.684], [3.869, 0.0, -0.684], [3.869, 3.869, -0.684], [0.0, 1.935, 0.684], [0.0, 5.804, 0.684], [3.869, 1.935, 0.684], [3.869, 5.804, 0.684], [1.935, 5.804, 2.052], [1.935, 1.935, 2.052], [5.804, 5.804, 2.052], [5.804, 1.935, 2.052], [1.935, 0.0, 3.42], [1.935, 3.869, 3.42], [5.804, 0.0, 3.42], [5.804, 3.869, 3.42], [3.869, 3.869, 4.788], [3.869, 0.0, 4.788], [7.738, 3.869, 4.788], [7.738, 0.0, 4.788], [3.897, 5.804, 6.166], [3.893, 1.935, 6.163], [7.719, 5.8, 6.161], [7.714, 1.935, 6.153], [1.927, 1.933, 7.474], [1.938, 5.799, 7.484], [5.812, 1.93, 7.581], [5.812, 5.799, 7.59], [1.936, 7.74, 8.825], [1.932, 3.859, 8.833], [5.827, -0.0, 8.972], [5.808, 3.858, 8.977], [3.799, 0.001, 10.243], [3.786, 3.837, 10.266], [0.102, 7.74, 10.277], [0.082, 3.891, 10.267], [3.758, 5.796, 11.658], [0.093, 1.952, 11.773], [3.826, 1.89, 11.743], [0.028, 5.818, 11.763], [5.843, 7.732, 12.697], [5.764, 3.732, 12.718], [1.729, 4.16, 13.305], [2.042, 0.269, 13.396], [4.265, 5.617, 14.199], [-0.154, 1.816, 14.7], [3.555, 2.784, 15.132], [1.914, 6.111, 15.353], [6.646, 4.53, 15.402], [5.002, 0.288, 15.417], [7.4, 7.089, 16.72], [4.261, 5.427, 17.034], [1.261, 3.824, 16.932], [5.855, 2.391, 17.116], [2.662, 0.717, 17.078], [1.918, 6.183, 19.007], [6.737, 4.807, 18.679], [3.425, 3.067, 18.95], [0.478, 1.587, 18.915], [4.984, 0.041, 18.778], [7.349, 6.998, 20.579], [4.273, 5.536, 20.681], [1.152, 3.835, 20.835], [5.817, 2.378, 20.647], [2.792, 0.83, 21.02]]}}, {"contact_face": "(110)", "contact_strains_percent": [2.4, -3.5], "area_angstrom2": 89.8, "formula": "Al48Au30P55Y31", "electron_barrier_eV": 0.39, "hole_barrier_eV": 1.87, "interface_energy_J_per_m2": 0.13, "rough_electron_barriers_at_the_semiconductors_upper_and_lower_faces_from_the_field_in_its_middle_eV": [0.62, 0.16], "k_mesh": [4, 4, 1], "largest_force_eV_per_angstrom": 0.071, "relaxation_settled": true, "thickest_mixed_layer_angstrom": 2.5, "contact_atoms": 61, "contact_atoms_over_3.6_angstrom_from_the_semiconductors": 35, "structure_from_the_learned_potential": {"lattice_angstrom": [[3.869, 7.738, 0.0], [-7.738, 7.738, 0.0], [-2.202, 4.191, 39.486]], "species": ["Au", "Au", "Au", "Au", "Y", "Au", "Y", "Y", "Y", "Y", "Au", "Au", "Au", "Au", "P", "Y", "Y", "Y", "Y", "Y", "Y", "P", "P", "P", "Au", "P", "P", "Al", "Al", "Al", "Al", "Al", "Al", "P", "P", "P", "P", "P", "P", "Al", "Al", "Al", "Al", "Al", "Al", "P", "P", "P", "P", "P", "P", "Al", "Al", "Al", "Al", "Al", "Al", "P", "P", "P", "P", "P", "P", "Al", "Al", "Al", "Al", "Al", "Al", "P", "P", "P", "P", "P", "P", "Al", "Al", "Al", "Al", "Al", "Al", "P", "P", "P", "P", "P", "P", "Al", "Al", "Al", "Al", "Al", "Al", "P", "P", "P", "P", "P", "P", "Al", "Al", "Al", "Al", "Al", "Al", "P", "P", "P", "P", "P", "P", "Al", "Al", "Al", "Al", "Al", "Al", "P", "P", "P", "P", "P", "P", "Y", "Y", "Y", "Y", "Y", "Au", "Au", "Au", "Au", "Au", "P", "Y", "Y", "Au", "Au", "Au", "Y", "Y", "Au", "Y", "Au", "Y", "Y", "Y", "Y", "Y", "Au", "Au", "Au", "Au", "Au", "Y", "Y", "Y", "Y", "Y", "Au", "Au", "Au", "Au", "Au"], "cartesian_positions_angstrom": [[1.07, 1.454, -15.484], [-3.589, 11.033, -15.558], [-0.754, 12.378, -15.63], [1.684, 7.745, -15.306], [-3.274, 14.018, -15.316], [-1.296, 6.269, -15.202], [-4.034, 7.695, -15.159], [-1.098, 9.333, -15.155], [-1.884, 3.209, -14.933], [1.44, 4.614, -14.834], [-3.465, 5.461, -13.23], [0.314, 2.485, -13.053], [-4.234, 13.217, -12.864], [-4.139, 9.798, -13.127], [0.24, 9.932, -12.866], [-1.97, 11.544, -11.853], [2.062, 7.85, -12.007], [-2.096, 7.77, -11.855], [-1.737, 3.86, -11.337], [-5.802, 7.684, -11.696], [1.918, 3.892, -11.084], [0.075, 1.809, -10.365], [0.008, 6.026, -10.46], [-3.838, 13.607, -10.296], [-0.041, 9.579, -10.488], [-3.882, 5.775, -10.429], [-3.954, 9.612, -10.359], [-1.888, 13.5, -8.868], [1.89, 9.583, -8.934], [1.909, 5.982, -8.858], [-1.934, 5.905, -8.892], [-1.949, 9.643, -8.958], [-5.799, 9.56, -8.828], [1.92, 3.899, -7.626], [-5.794, 7.674, -7.474], [-1.905, 3.877, -7.621], [-1.965, 7.773, -7.497], [1.945, 7.79, -7.422], [-1.946, 11.565, -7.544], [0.017, -0.005, -6.1], [-0.005, 3.876, -6.18], [-0.031, 7.744, -6.12], [0.016, 11.604, -6.181], [-3.863, 7.734, -6.11], [-3.875, 11.613, -6.17], [0.0, 1.935, -4.788], [0.0, 5.804, -4.788], [0.0, 9.673, -4.788], [-3.869, 5.804, -4.788], [-3.869, 9.673, -4.788], [-3.869, 13.542, -4.788], [-5.804, 5.804, -3.42], [-5.804, 9.673, -3.42], [1.935, 5.804, -3.42], [1.935, 9.673, -3.42], [-1.935, 5.804, -3.42], [-1.935, 9.673, -3.42], [-5.804, 7.738, -2.052], [-5.804, 11.608, -2.052], [1.935, 7.738, -2.052], [-1.935, 3.869, -2.052], [-1.935, 7.738, -2.052], [-1.935, 11.608, -2.052], [0.0, 11.608, -0.684], [-3.869, 7.738, -0.684], [-3.869, 11.608, -0.684], [0.0, 0.0, -0.684], [0.0, 3.869, -0.684], [0.0, 7.738, -0.684], [-3.869, 5.804, 0.684], [-3.869, 9.673, 0.684], [-3.869, 13.542, 0.684], [0.0, 1.935, 0.684], [0.0, 5.804, 0.684], [0.0, 9.673, 0.684], [1.935, 9.673, 2.052], [-1.935, 5.804, 2.052], [-1.935, 9.673, 2.052], [-1.935, 13.542, 2.052], [-5.804, 9.673, 2.052], [1.935, 5.804, 2.052], [-1.935, 3.869, 3.42], [-1.935, 7.738, 3.42], [-1.935, 11.608, 3.42], [-5.804, 7.738, 3.42], [-5.804, 11.608, 3.42], [1.935, 7.738, 3.42], [0.0, 0.0, 4.788], [0.0, 3.869, 4.788], [0.0, 7.738, 4.788], [-3.869, 3.869, 4.788], [-3.869, 7.738, 4.788], [-3.869, 11.608, 4.788], [0.003, 1.929, 6.157], [0.016, 5.804, 6.142], [-0.005, 9.679, 6.167], [-3.885, 5.8, 6.175], [-3.876, 9.677, 6.18], [-3.866, 13.54, 6.168], [-1.915, 5.796, 7.484], [1.938, 9.665, 7.512], [1.934, 5.8, 7.518], [-1.933, 9.69, 7.54], [-5.819, 9.658, 7.541], [-5.82, 5.82, 7.558], [-1.866, 7.72, 8.851], [-1.849, 3.866, 8.868], [1.838, 3.871, 8.901], [1.933, 7.733, 8.898], [-5.834, 7.742, 8.959], [-1.954, 11.627, 8.967], [-3.748, 3.935, 10.182], [-3.785, 7.712, 10.18], [-4.01, 11.6, 10.234], [0.037, 7.709, 10.283], [3.787, 7.745, 10.33], [-0.015, 3.857, 10.407], [-0.025, 9.724, 11.605], [-3.831, 9.585, 11.652], [-3.817, 5.862, 11.703], [-3.894, 13.532, 11.742], [-0.054, 5.812, 11.76], [0.01, 1.91, 11.802], [-1.942, 11.589, 12.408], [-5.706, 7.714, 12.794], [-1.505, 7.84, 13.167], [-2.077, 2.576, 13.574], [1.865, 5.261, 13.699], [-3.598, 9.833, 14.191], [-4.017, 5.166, 14.264], [0.92, 2.239, 14.26], [-1.109, 5.238, 14.431], [-3.049, 13.309, 14.639], [1.096, 7.892, 14.591], [3.416, 7.951, 16.188], [-1.901, 11.152, 16.28], [-2.513, 8.081, 16.536], [-0.146, 3.352, 16.687], [0.785, 9.567, 16.727], [-5.118, 9.731, 16.61], [0.182, 6.476, 16.748], [-5.354, 6.677, 16.807], [-2.783, 4.927, 16.816], [-4.82, 12.708, 16.829], [-1.667, 2.639, 19.172], [-3.933, 7.398, 19.233], [1.435, 4.187, 19.198], [-0.917, 8.91, 19.135], [-3.138, 13.498, 19.128], [1.962, 7.36, 18.904], [-0.607, 11.979, 19.179], [-6.79, 8.791, 18.901], [-1.294, 5.767, 19.301], [-3.466, 10.508, 19.01], [-2.868, 5.042, 21.74], [-5.063, 9.619, 21.665], [0.311, 6.59, 21.653], [-2.045, 11.131, 21.799], [3.397, 8.076, 21.493], [0.563, 9.61, 21.817], [-5.504, 6.558, 21.874], [-0.035, 3.484, 21.703], [-2.376, 8.091, 22.106], [-4.745, 12.684, 21.735]]}, "structure_relaxed_in_r2scan": {"lattice_angstrom": [[3.869, 7.738, 0.0], [-7.738, 7.738, 0.0], [-2.178, 4.181, 39.47]], "species": ["Au", "Au", "Au", "Au", "Y", "Au", "Y", "Y", "Y", "Y", "Au", "Au", "Au", "Au", "P", "Y", "Y", "Y", "Y", "Y", "Y", "P", "P", "P", "Au", "P", "P", "Al", "Al", "Al", "Al", "Al", "Al", "P", "P", "P", "P", "P", "P", "Al", "Al", "Al", "Al", "Al", "Al", "P", "P", "P", "P", "P", "P", "Al", "Al", "Al", "Al", "Al", "Al", "P", "P", "P", "P", "P", "P", "Al", "Al", "Al", "Al", "Al", "Al", "P", "P", "P", "P", "P", "P", "Al", "Al", "Al", "Al", "Al", "Al", "P", "P", "P", "P", "P", "P", "Al", "Al", "Al", "Al", "Al", "Al", "P", "P", "P", "P", "P", "P", "Al", "Al", "Al", "Al", "Al", "Al", "P", "P", "P", "P", "P", "P", "Al", "Al", "Al", "Al", "Al", "Al", "P", "P", "P", "P", "P", "P", "Y", "Y", "Y", "Y", "Y", "Au", "Au", "Au", "Au", "Au", "P", "Y", "Y", "Au", "Au", "Au", "Y", "Y", "Au", "Y", "Au", "Y", "Y", "Y", "Y", "Y", "Au", "Au", "Au", "Au", "Au", "Y", "Y", "Y", "Y", "Y", "Au", "Au", "Au", "Au", "Au"], "cartesian_positions_angstrom": [[1.058, 1.408, -15.476], [-3.64, 11.011, -15.562], [-0.754, 12.393, -15.616], [1.686, 7.756, -15.324], [-3.303, 13.997, -15.306], [-1.32, 6.26, -15.202], [-4.055, 7.698, -15.187], [-1.097, 9.328, -15.136], [-1.9, 3.181, -14.92], [1.379, 4.666, -14.805], [-3.502, 5.549, -13.211], [0.338, 2.488, -13.06], [-4.225, 13.233, -12.849], [-4.089, 9.757, -13.101], [0.236, 9.954, -12.833], [-1.929, 11.562, -11.878], [2.072, 7.892, -12.029], [-2.084, 7.804, -11.796], [-1.735, 3.845, -11.367], [-5.792, 7.678, -11.637], [1.917, 3.892, -11.094], [0.08, 1.81, -10.335], [0.022, 6.025, -10.442], [-3.826, 13.613, -10.277], [-0.034, 9.595, -10.381], [-3.874, 5.758, -10.405], [-3.951, 9.607, -10.347], [-1.894, 13.486, -8.879], [1.964, 9.59, -8.916], [1.926, 5.982, -8.879], [-1.919, 5.898, -8.91], [-2.002, 9.651, -8.933], [-5.797, 9.56, -8.829], [1.92, 3.899, -7.631], [-5.784, 7.669, -7.475], [-1.901, 3.884, -7.622], [-1.964, 7.759, -7.499], [1.95, 7.779, -7.426], [-1.939, 11.57, -7.525], [0.024, -0.007, -6.118], [0.002, 3.876, -6.201], [-0.028, 7.743, -6.139], [0.026, 11.603, -6.198], [-3.862, 7.732, -6.122], [-3.884, 11.614, -6.19], [0.0, 1.935, -4.788], [0.0, 5.804, -4.788], [0.0, 9.673, -4.788], [-3.869, 5.804, -4.788], [-3.869, 9.673, -4.788], [-3.869, 13.542, -4.788], [-5.804, 5.804, -3.42], [-5.804, 9.673, -3.42], [1.935, 5.804, -3.42], [1.935, 9.673, -3.42], [-1.935, 5.804, -3.42], [-1.935, 9.673, -3.42], [-5.804, 7.738, -2.052], [-5.804, 11.608, -2.052], [1.935, 7.738, -2.052], [-1.935, 3.869, -2.052], [-1.935, 7.738, -2.052], [-1.935, 11.608, -2.052], [0.0, 11.608, -0.684], [-3.869, 7.738, -0.684], [-3.869, 11.608, -0.684], [0.0, 0.0, -0.684], [0.0, 3.869, -0.684], [0.0, 7.738, -0.684], [-3.869, 5.804, 0.684], [-3.869, 9.673, 0.684], [-3.869, 13.542, 0.684], [0.0, 1.935, 0.684], [0.0, 5.804, 0.684], [0.0, 9.673, 0.684], [1.935, 9.673, 2.052], [-1.935, 5.804, 2.052], [-1.935, 9.673, 2.052], [-1.935, 13.542, 2.052], [-5.804, 9.673, 2.052], [1.935, 5.804, 2.052], [-1.935, 3.869, 3.42], [-1.935, 7.738, 3.42], [-1.935, 11.608, 3.42], [-5.804, 7.738, 3.42], [-5.804, 11.608, 3.42], [1.935, 7.738, 3.42], [0.0, 0.0, 4.788], [0.0, 3.869, 4.788], [0.0, 7.738, 4.788], [-3.869, 3.869, 4.788], [-3.869, 7.738, 4.788], [-3.869, 11.608, 4.788], [-0.003, 1.93, 6.146], [0.011, 5.802, 6.133], [-0.006, 9.681, 6.153], [-3.885, 5.802, 6.167], [-3.871, 9.677, 6.172], [-3.867, 13.54, 6.161], [-1.917, 5.796, 7.498], [1.932, 9.678, 7.517], [1.93, 5.799, 7.524], [-1.927, 9.694, 7.552], [-5.822, 9.658, 7.539], [-5.82, 5.816, 7.567], [-1.865, 7.721, 8.847], [-1.86, 3.871, 8.874], [1.834, 3.866, 8.884], [1.921, 7.743, 8.876], [-5.835, 7.749, 8.938], [-1.948, 11.626, 8.96], [-3.756, 3.934, 10.212], [-3.793, 7.715, 10.174], [-4.012, 11.587, 10.218], [0.038, 7.712, 10.293], [3.779, 7.757, 10.306], [-0.016, 3.86, 10.41], [-0.054, 9.725, 11.62], [-3.818, 9.583, 11.621], [-3.82, 5.88, 11.686], [-3.901, 13.524, 11.662], [-0.034, 5.809, 11.761], [-0.01, 1.91, 11.775], [-1.971, 11.62, 12.461], [-5.75, 7.727, 12.784], [-1.568, 7.79, 13.174], [-2.086, 2.557, 13.576], [1.944, 5.321, 13.698], [-3.646, 9.832, 14.171], [-3.966, 5.165, 14.231], [0.946, 2.272, 14.26], [-1.055, 5.187, 14.41], [-2.954, 13.405, 14.706], [1.098, 7.886, 14.573], [3.396, 7.984, 16.229], [-1.908, 11.13, 16.285], [-2.515, 8.076, 16.519], [-0.169, 3.34, 16.698], [0.767, 9.567, 16.721], [-5.112, 9.714, 16.615], [0.173, 6.496, 16.722], [-5.348, 6.667, 16.896], [-2.788, 4.92, 16.78], [-4.819, 12.7, 16.814], [-1.667, 2.619, 19.173], [-3.906, 7.38, 19.246], [1.444, 4.183, 19.194], [-0.913, 8.902, 19.123], [-3.156, 13.492, 19.149], [1.935, 7.354, 18.933], [-0.592, 12.0, 19.175], [-6.782, 8.804, 18.918], [-1.283, 5.72, 19.274], [-3.475, 10.485, 19.019], [-2.858, 5.046, 21.737], [-5.065, 9.599, 21.64], [0.295, 6.597, 21.624], [-2.044, 11.115, 21.801], [3.413, 8.058, 21.514], [0.544, 9.597, 21.831], [-5.499, 6.515, 21.832], [-0.053, 3.496, 21.69], [-2.387, 8.073, 22.138], [-4.751, 12.693, 21.76]]}}], "notes_on_the_results": {"notes": ["in cells 1 and 2 the two interfaces together are rich in the semiconductor's anions, as the search could choose among a face's endings and add atoms; a real contact with fewer to draw on could have another barrier", "at electron barriers under 0.04 eV the Fermi level is inside r²SCAN's own conduction band, whose electrons may hold the barrier up", "in all of its cells the two crystals have mixed, so the interface isn't abrupt: the barrier there is that of the mixed layer found, and not of the contact's own crystal and face, and the interface energy includes the heat of that reaction, as far as this thin cell and short search let it go", "the search could add or remove atoms at the chemical potentials given, as if from a reservoir, and the interface energy includes what that gained; had the two crystals been their only source, with pure elements left over, the same cells would give 0.70 J/m², or less if those elements reacted in turn"]}, "run_times": ["structure search with the learned potential PET-MAD, 2 runs (103 to 164 atoms): 518 to 693 s each on 16 vCPUs (AMD EPYC).", "r²SCAN relaxation in our DFT code, 2 runs (103 to 164 atoms): 108 to 122 s each on 16 vCPUs (AMD EPYC, Intel Xeon).", "r²SCAN single point in our DFT code (103 atoms): 293 s on 16 vCPUs (AMD EPYC).", "r²SCAN single point in our DFT code (164 atoms): 196 s on 16 vCPUs (AMD EPYC)."]}